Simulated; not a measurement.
{"material": "amorphous La₀.₉Zr₀.₁O₁.₅₅ on GaN", "family": "amorphous insulators on GaN and silicon carbide", "design": {"channel": "GaN", "host": "La", "guest": "Zr", "share": 0.1, "nitrogen": 0}, "what": "one periodic stack of amorphous La₀.₉Zr₀.₁O₁.₅₅ and GaN(0001), with two interfaces", "formula": "Ga120La34Zr4H18N120O68", "method": "Quenched from the melt with the learned potential PET-MAD, and partly relaxed in r²SCAN with the channel's inner planes held. The barriers use this stack's line-up, HSE06 edges for the channel, and dielectric-dependent PBE0 edges for the vibrating glass. The channel is two mirrored halves, whose backs are capped with hydrogen and face each other across a gap.", "check_against_measurements": {"summary": "Barriers for holes were compared with 18 photoemission values from three groups, mostly of simple oxides on GaN. A change of insulator within one group's values was 0.63 eV off, against 1.03 eV for predicting no change, but among the metal oxides alone it was hardly better than predicting no change. Barriers for electrons failed the same check (1.6 eV off, no better than no change), and oxynitrides, the interface's own dipole and the other properties are unchecked.", "properties": {"barrier for holes": {"bar": "missed, with an error in a change of 0.63 eV, where 0.5 was allowed and predicting no change gives 1.03", "least_change_taken_as_resolved": "0.65 eV"}}, "failed": {"barrier for electrons": "an error in a change of 1.63 eV, against a bar of 0.50 and 1.60 for predicting no change"}}, "known_limit": "Against 12 measured cases on GaN and SiC, ten of this method's conduction edges were within about 0.8 eV, as often high as low. MgO's was about 3 eV too low, and that of an oxide of Al and Ti 1.5 eV too high. So a change in the barrier for electrons between insulators was no better than predicting none.", "caveats": ["By our own rule, a cell is partly crystallised if its cations' strongest Bragg peak is over half a perfect crystal's. Glassy ones have 0.15 to 0.4 of it, and some lie between.", "The hybrid's gaps of these glasses can miss those of real films by about 2 eV either way. Silica's is 9.9 eV against a measured 8.9 (Afanas'ev and Stesmans, 2000), and MgO's barriers on GaN are 2.3 eV for holes and 0.1 for electrons, against a measured 1.2 and 2.8 (Supardan and colleagues, 2019)."], "against_photoemission": "This very pair wasn't compared. In the check's La₂O₃ on GaN, the barrier for holes is 0.97 eV below one group's measured value. This design may miss by another amount.", "quench_ps": 13.8, "partly_crystallised": false, "strongest_bragg_peak_of_the_cations": 0.371, "barriers_ev": {"electrons": 1.621, "holes": 0.339}, "r2scan_gap_at_one_k_point_ev": 1.916, "largest_force_left_ev_angstrom": 0.157, "structure_from_learned_potential": {"lattice_angstrom": [[9.567, 5.524, 0.0], [-9.567, 5.524, 0.0], [0.0, 0.0, 46.868]], "sites_fractional": [["Ga", 0.9862, 0.49, 0.5986], ["Ga", 0.1612, 0.8333, 0.6004], ["Ga", 0.9909, 0.0132, 0.597], ["Ga", 0.1659, 0.3339, 0.5901], ["Ga", 0.3242, 0.6648, 0.5994], ["Ga", 0.3311, 0.1649, 0.5997], ["Ga", 0.4939, 0.5001, 0.6008], ["Ga", 0.6577, 0.8262, 0.5991], ["Ga", 0.5033, 0.0024, 0.6027], ["Ga", 0.6681, 0.3321, 0.5908], ["Ga", 0.8292, 0.6692, 0.5996], ["Ga", 0.8478, 0.1572, 0.5974], ["N", 0.1549, 0.662, 0.5859], ["N", 0.3338, 0.999, 0.5865], ["N", 0.1669, 0.167, 0.5838], ["N", 0.332, 0.5019, 0.5844], ["N", 0.4924, 0.8322, 0.5864], ["N", 0.4987, 0.3326, 0.5859], ["N", 0.6594, 0.6609, 0.5852], ["N", 0.8185, 0.9864, 0.5814], ["N", 0.6761, 0.1663, 0.5866], ["N", 0.8299, 0.5039, 0.5837], ["N", 0.9972, 0.842, 0.5869], ["N", 0.9985, 0.3317, 0.5832], ["Ga", 0.1657, 0.6667, 0.5439], ["Ga", 0.3337, 0.9991, 0.5444], ["Ga", 0.1668, 0.1647, 0.5419], ["Ga", 0.3357, 0.5028, 0.5423], ["Ga", 0.4996, 0.8338, 0.5442], ["Ga", 0.498, 0.3338, 0.5429], ["Ga", 0.6661, 0.6665, 0.5437], ["Ga", 0.8311, 0.9974, 0.5414], ["Ga", 0.667, 0.1635, 0.5431], ["Ga", 0.8347, 0.5027, 0.5421], ["Ga", 0.9999, 0.8343, 0.5441], ["Ga", 0.9982, 0.3335, 0.5416], ["N", 0.0, 0.5, 0.5296], ["N", 0.1667, 0.8333, 0.5296], ["N", 0.0, 0.0, 0.5296], ["N", 0.1667, 0.3333, 0.5296], ["N", 0.3333, 0.6667, 0.5296], ["N", 0.3333, 0.1667, 0.5296], ["N", 0.5, 0.5, 0.5296], ["N", 0.6667, 0.8333, 0.5296], ["N", 0.5, 0.0, 0.5296], ["N", 0.6667, 0.3333, 0.5296], ["N", 0.8333, 0.6667, 0.5296], ["N", 0.8333, 0.1667, 0.5296], ["Ga", 0.0, 0.5, 0.4878], ["Ga", 0.1667, 0.8333, 0.4878], ["Ga", 0.0, 0.0, 0.4878], ["Ga", 0.1667, 0.3333, 0.4878], ["Ga", 0.3333, 0.6667, 0.4878], ["Ga", 0.3333, 0.1667, 0.4878], ["Ga", 0.5, 0.5, 0.4878], ["Ga", 0.6667, 0.8333, 0.4878], ["Ga", 0.5, 0.0, 0.4878], ["Ga", 0.6667, 0.3333, 0.4878], ["Ga", 0.8333, 0.6667, 0.4878], ["Ga", 0.8333, 0.1667, 0.4878], ["N", 0.1667, 0.6667, 0.4742], ["N", 0.3333, 1.0, 0.4742], ["N", 0.1667, 0.1667, 0.4742], ["N", 0.3333, 0.5, 0.4742], ["N", 0.5, 0.8333, 0.4742], ["N", 0.5, 0.3333, 0.4742], ["N", 0.6667, 0.6667, 0.4742], ["N", 0.8333, 1.0, 0.4742], ["N", 0.6667, 0.1667, 0.4742], ["N", 0.8333, 0.5, 0.4742], ["N", 0.0, 0.8333, 0.4742], ["N", 1.0, 0.3333, 0.4742], ["Ga", 0.1667, 0.6667, 0.4324], ["Ga", 0.3333, 1.0, 0.4324], ["Ga", 0.1667, 0.1667, 0.4324], ["Ga", 0.3333, 0.5, 0.4324], ["Ga", 0.5, 0.8333, 0.4324], ["Ga", 0.5, 0.3333, 0.4324], ["Ga", 0.6667, 0.6667, 0.4324], ["Ga", 0.8333, 1.0, 0.4324], ["Ga", 0.6667, 0.1667, 0.4324], ["Ga", 0.8333, 0.5, 0.4324], ["Ga", 0.0, 0.8333, 0.4324], ["Ga", 1.0, 0.3333, 0.4324], ["N", 0.0, 0.5, 0.4188], ["N", 0.1667, 0.8333, 0.4188], ["N", 0.0, 0.0, 0.4188], ["N", 0.1667, 0.3333, 0.4188], ["N", 0.3333, 0.6667, 0.4188], ["N", 0.3333, 0.1667, 0.4188], ["N", 0.5, 0.5, 0.4188], ["N", 0.6667, 0.8333, 0.4188], ["N", 0.5, 0.0, 0.4188], ["N", 0.6667, 0.3333, 0.4188], ["N", 0.8333, 0.6667, 0.4188], ["N", 0.8333, 0.1667, 0.4188], ["Ga", 0.0, 0.5, 0.377], ["Ga", 0.1667, 0.8333, 0.377], ["Ga", 0.0, 0.0, 0.377], ["Ga", 0.1667, 0.3333, 0.377], ["Ga", 0.3333, 0.6667, 0.377], ["Ga", 0.3333, 0.1667, 0.377], ["Ga", 0.5, 0.5, 0.377], ["Ga", 0.6667, 0.8333, 0.377], ["Ga", 0.5, 0.0, 0.377], ["Ga", 0.6667, 0.3333, 0.377], ["Ga", 0.8333, 0.6667, 0.377], ["Ga", 0.8333, 0.1667, 0.377], ["N", 0.1667, 0.6667, 0.3633], ["N", 0.3333, 1.0, 0.3633], ["N", 0.1667, 0.1667, 0.3633], ["N", 0.3333, 0.5, 0.3633], ["N", 0.5, 0.8333, 0.3633], ["N", 0.5, 0.3333, 0.3633], ["N", 0.6667, 0.6667, 0.3633], ["N", 0.8333, 1.0, 0.3633], ["N", 0.6667, 0.1667, 0.3633], ["N", 0.8333, 0.5, 0.3633], ["N", 0.0, 0.8333, 0.3633], ["N", 1.0, 0.3333, 0.3633], ["H", 0.3333, 1.0, 0.3416], ["H", 0.1667, 0.1667, 0.3416], ["H", 0.3333, 0.5, 0.3416], ["H", 0.5, 0.8333, 0.3416], ["H", 0.6667, 0.6667, 0.3416], ["H", 0.6667, 0.1667, 0.3416], ["H", 0.8333, 0.5, 0.3416], ["H", 0.0, 0.8333, 0.3416], ["H", 1.0, 0.3333, 0.3416], ["Ga", 0.0033, 0.4983, 0.9981], ["Ga", 0.1751, 0.8358, 0.9976], ["Ga", 0.0058, 0.0095, 0.9976], ["Ga", 0.1673, 0.3389, 0.9974], ["Ga", 0.3401, 0.6655, 0.0134], ["Ga", 0.3358, 0.1619, 0.0021], ["Ga", 0.4991, 0.4899, 0.0012], ["Ga", 0.6791, 0.829, 0.0013], ["Ga", 0.5067, 0.9901, 0.0007], ["Ga", 0.6605, 0.323, 0.9997], ["Ga", 0.8336, 0.6582, 0.9983], ["Ga", 0.8346, 0.17, 0.9976], ["N", 0.1702, 0.667, 0.0137], ["N", 0.3389, 0.9944, 0.0139], ["N", 0.171, 0.1726, 0.013], ["N", 0.335, 0.495, 0.0148], ["N", 0.5115, 0.829, 0.0159], ["N", 0.5002, 0.3276, 0.0152], ["N", 0.6683, 0.657, 0.0141], ["N", 0.8388, 0.0048, 0.013], ["N", 0.6671, 0.161, 0.0139], ["N", 0.834, 0.4932, 0.0124], ["N", 0.0025, 0.8335, 0.0103], ["N", 0.002, 0.3335, 0.0128], ["Ga", 0.1625, 0.6667, 0.0563], ["Ga", 0.3339, 0.9989, 0.0554], ["Ga", 0.1666, 0.1673, 0.0548], ["Ga", 0.333, 0.4944, 0.057], ["Ga", 0.5052, 0.8372, 0.0576], ["Ga", 0.5006, 0.3322, 0.0561], ["Ga", 0.6672, 0.6652, 0.0555], ["Ga", 0.8353, 0.0024, 0.0548], ["Ga", 0.6677, 0.1667, 0.0552], ["Ga", 0.8329, 0.4988, 0.0546], ["Ga", 0.9999, 0.8339, 0.0539], ["Ga", 1.0, 0.3329, 0.0546], ["N", 0.0, 0.5, 0.0691], ["N", 0.1667, 0.8333, 0.0691], ["N", 0.0, 0.0, 0.0691], ["N", 0.1667, 0.3333, 0.0691], ["N", 0.3333, 0.6667, 0.0691], ["N", 0.3333, 0.1667, 0.0691], ["N", 0.5, 0.5, 0.0691], ["N", 0.6667, 0.8333, 0.0691], ["N", 0.5, 0.0, 0.0691], ["N", 0.6667, 0.3333, 0.0691], ["N", 0.8333, 0.6667, 0.0691], ["N", 0.8333, 0.1667, 0.0691], ["Ga", 0.0, 0.5, 0.1108], ["Ga", 0.1667, 0.8333, 0.1108], ["Ga", 0.0, 0.0, 0.1108], ["Ga", 0.1667, 0.3333, 0.1108], ["Ga", 0.3333, 0.6667, 0.1108], ["Ga", 0.3333, 0.1667, 0.1108], ["Ga", 0.5, 0.5, 0.1108], ["Ga", 0.6667, 0.8333, 0.1108], ["Ga", 0.5, 0.0, 0.1108], ["Ga", 0.6667, 0.3333, 0.1108], ["Ga", 0.8333, 0.6667, 0.1108], ["Ga", 0.8333, 0.1667, 0.1108], ["N", 0.1667, 0.6667, 0.1245], ["N", 0.3333, 1.0, 0.1245], ["N", 0.1667, 0.1667, 0.1245], ["N", 0.3333, 0.5, 0.1245], ["N", 0.5, 0.8333, 0.1245], ["N", 0.5, 0.3333, 0.1245], ["N", 0.6667, 0.6667, 0.1245], ["N", 0.8333, 1.0, 0.1245], ["N", 0.6667, 0.1667, 0.1245], ["N", 0.8333, 0.5, 0.1245], ["N", 0.0, 0.8333, 0.1245], ["N", 1.0, 0.3333, 0.1245], ["Ga", 0.1667, 0.6667, 0.1662], ["Ga", 0.3333, 1.0, 0.1662], ["Ga", 0.1667, 0.1667, 0.1662], ["Ga", 0.3333, 0.5, 0.1662], ["Ga", 0.5, 0.8333, 0.1662], ["Ga", 0.5, 0.3333, 0.1662], ["Ga", 0.6667, 0.6667, 0.1662], ["Ga", 0.8333, 1.0, 0.1662], ["Ga", 0.6667, 0.1667, 0.1662], ["Ga", 0.8333, 0.5, 0.1662], ["Ga", 0.0, 0.8333, 0.1662], ["Ga", 1.0, 0.3333, 0.1662], ["N", 0.0, 0.5, 0.1799], ["N", 0.1667, 0.8333, 0.1799], ["N", 0.0, 0.0, 0.1799], ["N", 0.1667, 0.3333, 0.1799], ["N", 0.3333, 0.6667, 0.1799], ["N", 0.3333, 0.1667, 0.1799], ["N", 0.5, 0.5, 0.1799], ["N", 0.6667, 0.8333, 0.1799], ["N", 0.5, 0.0, 0.1799], ["N", 0.6667, 0.3333, 0.1799], ["N", 0.8333, 0.6667, 0.1799], ["N", 0.8333, 0.1667, 0.1799], ["Ga", 0.0, 0.5, 0.2217], ["Ga", 0.1667, 0.8333, 0.2217], ["Ga", 0.0, 0.0, 0.2217], ["Ga", 0.1667, 0.3333, 0.2217], ["Ga", 0.3333, 0.6667, 0.2217], ["Ga", 0.3333, 0.1667, 0.2217], ["Ga", 0.5, 0.5, 0.2217], ["Ga", 0.6667, 0.8333, 0.2217], ["Ga", 0.5, 0.0, 0.2217], ["Ga", 0.6667, 0.3333, 0.2217], ["Ga", 0.8333, 0.6667, 0.2217], ["Ga", 0.8333, 0.1667, 0.2217], ["N", 0.1667, 0.6667, 0.2353], ["N", 0.3333, 1.0, 0.2353], ["N", 0.1667, 0.1667, 0.2353], ["N", 0.3333, 0.5, 0.2353], ["N", 0.5, 0.8333, 0.2353], ["N", 0.5, 0.3333, 0.2353], ["N", 0.6667, 0.6667, 0.2353], ["N", 0.8333, 1.0, 0.2353], ["N", 0.6667, 0.1667, 0.2353], ["N", 0.8333, 0.5, 0.2353], ["N", 0.0, 0.8333, 0.2353], ["N", 1.0, 0.3333, 0.2353], ["H", 0.3333, 1.0, 0.2571], ["H", 0.1667, 0.1667, 0.2571], ["H", 0.3333, 0.5, 0.2571], ["H", 0.5, 0.8333, 0.2571], ["H", 0.6667, 0.6667, 0.2571], ["H", 0.6667, 0.1667, 0.2571], ["H", 0.8333, 0.5, 0.2571], ["H", 0.0, 0.8333, 0.2571], ["H", 1.0, 0.3333, 0.2571], ["O", 0.3337, 0.1147, 0.8982], ["La", 0.1083, 0.6094, 0.6636], ["O", 0.331, 0.6385, 0.8407], ["O", 0.8501, 0.1701, 0.8961], ["O", 0.5288, 0.039, 0.6411], ["O", 0.6465, 0.5493, 0.9022], ["O", 0.5184, 0.9141, 0.8975], ["La", 0.6394, 0.4768, 0.6648], ["O", 0.1556, 0.8235, 0.6398], ["O", 0.9799, 0.6039, 0.8339], ["O", 0.0207, 0.5621, 0.7131], ["O", 0.0276, 0.3295, 0.6789], ["O", 0.5548, 0.5335, 0.8413], ["O", 0.1811, 0.4933, 0.7578], ["La", 0.4797, 0.7321, 0.6725], ["Zr", 0.1738, 0.0277, 0.8683], ["Zr", 0.6384, 0.6281, 0.9411], ["La", 0.4756, 0.6744, 0.8835], ["La", 0.6233, 0.4641, 0.7959], ["O", 0.6662, 0.8268, 0.6379], ["O", 0.3314, 0.1424, 0.9632], ["O", 0.6305, 0.2902, 0.9612], ["La", 0.2481, 0.2411, 0.9353], ["O", 0.6222, 0.4663, 0.7436], ["O", 0.4064, 0.4635, 0.7881], ["La", 0.0626, 0.592, 0.7882], ["O", 0.9932, 0.9298, 0.8394], ["Zr", 0.143, 0.0579, 0.7283], ["O", 0.1438, 0.0799, 0.7745], ["O", 0.8225, 0.6331, 0.9578], ["O", 0.7311, 0.8192, 0.9642], ["O", 0.6978, 0.7259, 0.7814], ["O", 0.0573, 0.8235, 0.8881], ["O", 0.0298, 0.5197, 0.9591], ["La", 0.7351, 0.9273, 0.7345], ["La", 0.8543, 0.3581, 0.8466], ["O", 0.5244, 0.216, 0.7779], ["O", 0.9122, 0.3471, 0.7971], ["La", 0.8453, 0.626, 0.7285], ["O", 0.1814, 0.8298, 0.7754], ["La", 0.8102, 0.7123, 0.8669], ["O", 0.1193, 0.0454, 0.6848], ["O", 0.4834, 0.9132, 0.79], ["O", 0.8236, 0.6632, 0.6384], ["La", 0.3162, 0.041, 0.7995], ["La", 0.3244, 0.0059, 0.6673], ["O", 0.0519, 0.3034, 0.8483], ["La", 0.2895, 0.4018, 0.8338], ["La", 0.4136, 0.496, 0.7372], ["O", 0.8747, 0.6153, 0.7761], ["La", 0.8745, 0.0507, 0.8588], ["O", 0.3139, 0.0362, 0.7238], ["O", 0.2998, 0.6365, 0.6379], ["O", 0.3162, 0.1745, 0.6379], ["O", 0.0344, 0.0436, 0.9584], ["La", 0.2403, 0.3022, 0.6698], ["O", 0.5098, 0.938, 0.963], ["O", 0.3241, 0.4106, 0.8858], ["La", 0.3682, 0.8491, 0.74], ["O", 0.4354, 0.343, 0.6962], ["La", 0.5305, 0.0557, 0.8636], ["O", 0.1714, 0.2553, 0.7286], ["O", 0.5011, 0.6928, 0.9315], ["La", 0.5402, 0.7483, 0.8088], ["Zr", 0.0756, 0.4118, 0.7191], ["O", 0.7702, 0.9889, 0.688], ["O", 0.9656, 0.4771, 0.8889], ["O", 0.802, 0.8314, 0.9062], ["O", 0.6807, 0.8192, 0.8498], ["O", 0.9488, 0.1143, 0.6277], ["La", 0.0018, 0.8472, 0.9362], ["O", 0.1949, 0.8305, 0.958], ["O", 0.6294, 0.3148, 0.8365], ["O", 0.8461, 0.0286, 0.781], ["O", 0.465, 0.4868, 0.6395], ["O", 0.7226, 0.68, 0.6927], ["La", 0.466, 0.0854, 0.9361], ["O", 0.5933, 0.044, 0.7362], ["La", 0.796, 0.1965, 0.667], ["La", 0.8215, 0.3852, 0.9331], ["O", 0.246, 0.6158, 0.9032], ["O", 0.1905, 0.3851, 0.9584], ["O", 0.3278, 0.8099, 0.6887], ["O", 0.2895, 0.9361, 0.8469], ["O", 0.2937, 0.1879, 0.8392], ["La", 0.2783, 0.6658, 0.9487], ["O", 0.9166, 0.2481, 0.7389], ["O", 0.2838, 0.5123, 0.697], ["O", 0.8254, 0.1861, 0.9586], ["O", 0.7175, 0.1039, 0.8348], ["O", 0.0851, 0.1153, 0.8925], ["La", 0.936, 0.86, 0.7889], ["O", 0.6253, 0.2409, 0.8986], ["O", 0.9283, 0.4317, 0.6352], ["O", 0.7031, 0.3225, 0.6879], ["La", 0.872, 0.8787, 0.6635], ["La", 0.6906, 0.136, 0.7849], ["La", 0.0837, 0.3549, 0.8989], ["O", 0.4911, 0.4676, 0.9621], ["La", 0.5463, 0.2394, 0.7265], ["O", 0.9479, 0.8836, 0.7348], ["La", 0.7218, 0.979, 0.932], ["La", 0.5081, 0.3458, 0.8749], ["O", 0.5077, 0.7427, 0.7283], ["La", 0.1595, 0.6992, 0.8668], ["La", 0.0491, 0.2438, 0.7767]]}, "structure_after_r2scan": {"lattice_angstrom": [[9.567, 5.524, 0.0], [-9.567, 5.524, 0.0], [0.0, 0.0, 46.868]], "sites_fractional": [["Ga", 0.9869, 0.4925, 0.5994], ["Ga", 0.1595, 0.8347, 0.6012], ["Ga", 0.992, 0.0141, 0.5971], ["Ga", 0.1634, 0.3328, 0.5912], ["Ga", 0.3226, 0.6651, 0.6003], ["Ga", 0.3297, 0.1677, 0.6], ["Ga", 0.4915, 0.5007, 0.6002], ["Ga", 0.6574, 0.8281, 0.5986], ["Ga", 0.4979, 0.9974, 0.6033], ["Ga", 0.6683, 0.334, 0.5921], ["Ga", 0.8282, 0.6716, 0.6011], ["Ga", 0.8485, 0.1587, 0.598], ["N", 0.1546, 0.6642, 0.5861], ["N", 0.3327, 0.0007, 0.5869], ["N", 0.1661, 0.1677, 0.5832], ["N", 0.3285, 0.5019, 0.5843], ["N", 0.4906, 0.8313, 0.5859], ["N", 0.4987, 0.3335, 0.5857], ["N", 0.659, 0.662, 0.5851], ["N", 0.8199, 0.9889, 0.5815], ["N", 0.6734, 0.1656, 0.588], ["N", 0.8295, 0.5058, 0.5843], ["N", 0.9958, 0.8421, 0.5868], ["N", 0.9972, 0.3331, 0.5834], ["Ga", 0.1655, 0.6669, 0.5444], ["Ga", 0.3333, 0.9992, 0.5449], ["Ga", 0.1668, 0.1651, 0.542], ["Ga", 0.3348, 0.5027, 0.5427], ["Ga", 0.4989, 0.8334, 0.5444], ["Ga", 0.4982, 0.3337, 0.5433], ["Ga", 0.6664, 0.6666, 0.544], ["Ga", 0.8313, 0.9977, 0.5417], ["Ga", 0.6669, 0.1635, 0.5439], ["Ga", 0.8346, 0.5032, 0.5428], ["Ga", 0.9996, 0.8343, 0.5445], ["Ga", 0.9984, 0.3338, 0.542], ["N", 0.0, 0.5, 0.5296], ["N", 0.1667, 0.8333, 0.5296], ["N", 0.0, 0.0, 0.5296], ["N", 0.1667, 0.3333, 0.5296], ["N", 0.3333, 0.6667, 0.5296], ["N", 0.3333, 0.1667, 0.5296], ["N", 0.5, 0.5, 0.5296], ["N", 0.6667, 0.8333, 0.5296], ["N", 0.5, 0.0, 0.5296], ["N", 0.6667, 0.3333, 0.5296], ["N", 0.8333, 0.6667, 0.5296], ["N", 0.8333, 0.1667, 0.5296], ["Ga", 0.0, 0.5, 0.4878], ["Ga", 0.1667, 0.8333, 0.4878], ["Ga", 0.0, 0.0, 0.4878], ["Ga", 0.1667, 0.3333, 0.4878], ["Ga", 0.3333, 0.6667, 0.4878], ["Ga", 0.3333, 0.1667, 0.4878], ["Ga", 0.5, 0.5, 0.4878], ["Ga", 0.6667, 0.8333, 0.4878], ["Ga", 0.5, 0.0, 0.4878], ["Ga", 0.6667, 0.3333, 0.4878], ["Ga", 0.8333, 0.6667, 0.4878], ["Ga", 0.8333, 0.1667, 0.4878], ["N", 0.1667, 0.6667, 0.4742], ["N", 0.3333, 1.0, 0.4742], ["N", 0.1667, 0.1667, 0.4742], ["N", 0.3333, 0.5, 0.4742], ["N", 0.5, 0.8333, 0.4742], ["N", 0.5, 0.3333, 0.4742], ["N", 0.6667, 0.6667, 0.4742], ["N", 0.8333, 1.0, 0.4742], ["N", 0.6667, 0.1667, 0.4742], ["N", 0.8333, 0.5, 0.4742], ["N", 0.0, 0.8333, 0.4742], ["N", 1.0, 0.3333, 0.4742], ["Ga", 0.1667, 0.6667, 0.4324], ["Ga", 0.3333, 1.0, 0.4324], ["Ga", 0.1667, 0.1667, 0.4324], ["Ga", 0.3333, 0.5, 0.4324], ["Ga", 0.5, 0.8333, 0.4324], ["Ga", 0.5, 0.3333, 0.4324], ["Ga", 0.6667, 0.6667, 0.4324], ["Ga", 0.8333, 1.0, 0.4324], ["Ga", 0.6667, 0.1667, 0.4324], ["Ga", 0.8333, 0.5, 0.4324], ["Ga", 0.0, 0.8333, 0.4324], ["Ga", 1.0, 0.3333, 0.4324], ["N", 0.0, 0.5, 0.4188], ["N", 0.1667, 0.8333, 0.4188], ["N", 0.0, 0.0, 0.4188], ["N", 0.1667, 0.3333, 0.4188], ["N", 0.3333, 0.6667, 0.4188], ["N", 0.3333, 0.1667, 0.4188], ["N", 0.5, 0.5, 0.4188], ["N", 0.6667, 0.8333, 0.4188], ["N", 0.5, 0.0, 0.4188], ["N", 0.6667, 0.3333, 0.4188], ["N", 0.8333, 0.6667, 0.4188], ["N", 0.8333, 0.1667, 0.4188], ["Ga", 0.0, 0.5, 0.377], ["Ga", 0.1667, 0.8333, 0.377], ["Ga", 0.0, 0.0, 0.377], ["Ga", 0.1667, 0.3333, 0.377], ["Ga", 0.3333, 0.6667, 0.377], ["Ga", 0.3333, 0.1667, 0.377], ["Ga", 0.5, 0.5, 0.377], ["Ga", 0.6667, 0.8333, 0.377], ["Ga", 0.5, 0.0, 0.377], ["Ga", 0.6667, 0.3333, 0.377], ["Ga", 0.8333, 0.6667, 0.377], ["Ga", 0.8333, 0.1667, 0.377], ["N", 0.1667, 0.6667, 0.3633], ["N", 0.3333, 1.0, 0.3633], ["N", 0.1667, 0.1667, 0.3633], ["N", 0.3333, 0.5, 0.3633], ["N", 0.5, 0.8333, 0.3633], ["N", 0.5, 0.3333, 0.3633], ["N", 0.6667, 0.6667, 0.3633], ["N", 0.8333, 1.0, 0.3633], ["N", 0.6667, 0.1667, 0.3633], ["N", 0.8333, 0.5, 0.3633], ["N", 0.0, 0.8333, 0.3633], ["N", 1.0, 0.3333, 0.3633], ["H", 0.3333, 1.0, 0.3416], ["H", 0.1667, 0.1667, 0.3416], ["H", 0.3333, 0.5, 0.3416], ["H", 0.5, 0.8333, 0.3416], ["H", 0.6667, 0.6667, 0.3416], ["H", 0.6667, 0.1667, 0.3416], ["H", 0.8333, 0.5, 0.3416], ["H", 0.0, 0.8333, 0.3416], ["H", 1.0, 0.3333, 0.3416], ["Ga", 0.0024, 0.4993, 0.9971], ["Ga", 0.1749, 0.839, 0.9977], ["Ga", 0.0063, 0.0143, 0.9982], ["Ga", 0.1687, 0.3424, 0.9979], ["Ga", 0.3405, 0.6673, 0.0125], ["Ga", 0.3365, 0.1661, 0.0013], ["Ga", 0.5029, 0.4949, 0.0003], ["Ga", 0.6789, 0.8336, 0.0012], ["Ga", 0.5064, 0.9937, 0.0002], ["Ga", 0.6625, 0.3259, 0.9998], ["Ga", 0.8352, 0.6633, 0.9987], ["Ga", 0.835, 0.1713, 0.9971], ["N", 0.1705, 0.6687, 0.0133], ["N", 0.3393, 0.9985, 0.0138], ["N", 0.1728, 0.1763, 0.0134], ["N", 0.3381, 0.4985, 0.0149], ["N", 0.5108, 0.832, 0.0157], ["N", 0.5015, 0.3312, 0.0149], ["N", 0.6703, 0.6622, 0.0143], ["N", 0.8394, 0.0074, 0.0135], ["N", 0.6681, 0.1632, 0.0139], ["N", 0.8353, 0.4971, 0.0124], ["N", 0.0041, 0.8379, 0.0108], ["N", 0.0021, 0.3359, 0.0128], ["Ga", 0.1626, 0.6667, 0.0558], ["Ga", 0.3341, 0.9998, 0.055], ["Ga", 0.167, 0.1679, 0.0548], ["Ga", 0.3335, 0.4952, 0.0566], ["Ga", 0.505, 0.8372, 0.0572], ["Ga", 0.5006, 0.3327, 0.0557], ["Ga", 0.6674, 0.6657, 0.0553], ["Ga", 0.8353, 0.0028, 0.0548], ["Ga", 0.6678, 0.1669, 0.0549], ["Ga", 0.833, 0.4993, 0.0543], ["Ga", 1.0, 0.8345, 0.0538], ["Ga", 0.9996, 0.3331, 0.0542], ["N", 0.0, 0.5, 0.0691], ["N", 0.1667, 0.8333, 0.0691], ["N", 0.0, 0.0, 0.0691], ["N", 0.1667, 0.3333, 0.0691], ["N", 0.3333, 0.6667, 0.0691], ["N", 0.3333, 0.1667, 0.0691], ["N", 0.5, 0.5, 0.0691], ["N", 0.6667, 0.8333, 0.0691], ["N", 0.5, 0.0, 0.0691], ["N", 0.6667, 0.3333, 0.0691], ["N", 0.8333, 0.6667, 0.0691], ["N", 0.8333, 0.1667, 0.0691], ["Ga", 0.0, 0.5, 0.1108], ["Ga", 0.1667, 0.8333, 0.1108], ["Ga", 0.0, 0.0, 0.1108], ["Ga", 0.1667, 0.3333, 0.1108], ["Ga", 0.3333, 0.6667, 0.1108], ["Ga", 0.3333, 0.1667, 0.1108], ["Ga", 0.5, 0.5, 0.1108], ["Ga", 0.6667, 0.8333, 0.1108], ["Ga", 0.5, 0.0, 0.1108], ["Ga", 0.6667, 0.3333, 0.1108], ["Ga", 0.8333, 0.6667, 0.1108], ["Ga", 0.8333, 0.1667, 0.1108], ["N", 0.1667, 0.6667, 0.1245], ["N", 0.3333, 1.0, 0.1245], ["N", 0.1667, 0.1667, 0.1245], ["N", 0.3333, 0.5, 0.1245], ["N", 0.5, 0.8333, 0.1245], ["N", 0.5, 0.3333, 0.1245], ["N", 0.6667, 0.6667, 0.1245], ["N", 0.8333, 1.0, 0.1245], ["N", 0.6667, 0.1667, 0.1245], ["N", 0.8333, 0.5, 0.1245], ["N", 0.0, 0.8333, 0.1245], ["N", 1.0, 0.3333, 0.1245], ["Ga", 0.1667, 0.6667, 0.1662], ["Ga", 0.3333, 1.0, 0.1662], ["Ga", 0.1667, 0.1667, 0.1662], ["Ga", 0.3333, 0.5, 0.1662], ["Ga", 0.5, 0.8333, 0.1662], ["Ga", 0.5, 0.3333, 0.1662], ["Ga", 0.6667, 0.6667, 0.1662], ["Ga", 0.8333, 1.0, 0.1662], ["Ga", 0.6667, 0.1667, 0.1662], ["Ga", 0.8333, 0.5, 0.1662], ["Ga", 0.0, 0.8333, 0.1662], ["Ga", 1.0, 0.3333, 0.1662], ["N", 0.0, 0.5, 0.1799], ["N", 0.1667, 0.8333, 0.1799], ["N", 0.0, 0.0, 0.1799], ["N", 0.1667, 0.3333, 0.1799], ["N", 0.3333, 0.6667, 0.1799], ["N", 0.3333, 0.1667, 0.1799], ["N", 0.5, 0.5, 0.1799], ["N", 0.6667, 0.8333, 0.1799], ["N", 0.5, 0.0, 0.1799], ["N", 0.6667, 0.3333, 0.1799], ["N", 0.8333, 0.6667, 0.1799], ["N", 0.8333, 0.1667, 0.1799], ["Ga", 0.0, 0.5, 0.2217], ["Ga", 0.1667, 0.8333, 0.2217], ["Ga", 0.0, 0.0, 0.2217], ["Ga", 0.1667, 0.3333, 0.2217], ["Ga", 0.3333, 0.6667, 0.2217], ["Ga", 0.3333, 0.1667, 0.2217], ["Ga", 0.5, 0.5, 0.2217], ["Ga", 0.6667, 0.8333, 0.2217], ["Ga", 0.5, 0.0, 0.2217], ["Ga", 0.6667, 0.3333, 0.2217], ["Ga", 0.8333, 0.6667, 0.2217], ["Ga", 0.8333, 0.1667, 0.2217], ["N", 0.1667, 0.6667, 0.2353], ["N", 0.3333, 1.0, 0.2353], ["N", 0.1667, 0.1667, 0.2353], ["N", 0.3333, 0.5, 0.2353], ["N", 0.5, 0.8333, 0.2353], ["N", 0.5, 0.3333, 0.2353], ["N", 0.6667, 0.6667, 0.2353], ["N", 0.8333, 1.0, 0.2353], ["N", 0.6667, 0.1667, 0.2353], ["N", 0.8333, 0.5, 0.2353], ["N", 0.0, 0.8333, 0.2353], ["N", 1.0, 0.3333, 0.2353], ["H", 0.3333, 1.0, 0.2571], ["H", 0.1667, 0.1667, 0.2571], ["H", 0.3333, 0.5, 0.2571], ["H", 0.5, 0.8333, 0.2571], ["H", 0.6667, 0.6667, 0.2571], ["H", 0.6667, 0.1667, 0.2571], ["H", 0.8333, 0.5, 0.2571], ["H", 0.0, 0.8333, 0.2571], ["H", 1.0, 0.3333, 0.2571], ["O", 0.3365, 0.1328, 0.8978], ["La", 0.108, 0.6192, 0.6661], ["O", 0.331, 0.6666, 0.8401], ["O", 0.843, 0.1719, 0.8908], ["O", 0.5104, 0.0113, 0.6424], ["O", 0.6767, 0.5477, 0.9043], ["O", 0.5084, 0.9283, 0.8992], ["La", 0.6227, 0.499, 0.6667], ["O", 0.1499, 0.8317, 0.6402], ["O", 0.9596, 0.6217, 0.8368], ["O", 0.9825, 0.5565, 0.7132], ["O", 0.9955, 0.3166, 0.6826], ["O", 0.5549, 0.558, 0.8422], ["O", 0.1588, 0.5109, 0.7589], ["La", 0.4875, 0.7883, 0.6718], ["Zr", 0.1713, 0.0457, 0.8687], ["Zr", 0.6476, 0.6473, 0.9395], ["La", 0.4722, 0.6939, 0.8825], ["La", 0.6126, 0.4779, 0.7956], ["O", 0.6682, 0.8408, 0.6369], ["O", 0.3315, 0.1522, 0.9625], ["O", 0.6352, 0.2962, 0.9616], ["La", 0.2518, 0.2576, 0.9347], ["O", 0.6137, 0.4842, 0.7426], ["O", 0.4008, 0.4884, 0.7878], ["La", 0.0472, 0.611, 0.79], ["O", 0.9928, 0.9433, 0.8397], ["Zr", 0.1322, 0.0841, 0.7288], ["O", 0.1387, 0.1017, 0.7748], ["O", 0.8274, 0.6473, 0.9586], ["O", 0.7247, 0.8298, 0.9641], ["O", 0.6906, 0.7638, 0.7746], ["O", 0.0594, 0.8417, 0.8887], ["O", 0.0233, 0.5231, 0.9585], ["La", 0.7189, 0.9427, 0.7361], ["La", 0.8401, 0.3734, 0.8485], ["O", 0.5175, 0.2361, 0.7778], ["O", 0.9015, 0.3711, 0.7991], ["La", 0.832, 0.6533, 0.7302], ["O", 0.1706, 0.8499, 0.7771], ["La", 0.8157, 0.7301, 0.8667], ["O", 0.1089, 0.0697, 0.685], ["O", 0.4888, 0.9261, 0.7857], ["O", 0.8198, 0.6743, 0.6396], ["La", 0.3101, 0.0652, 0.8003], ["La", 0.3102, 0.0198, 0.6679], ["O", 0.0548, 0.3318, 0.8468], ["La", 0.2919, 0.4282, 0.8343], ["La", 0.3999, 0.5224, 0.7365], ["O", 0.858, 0.6354, 0.7781], ["La", 0.8746, 0.0759, 0.85], ["O", 0.2988, 0.0561, 0.724], ["O", 0.2999, 0.6478, 0.6387], ["O", 0.3073, 0.1828, 0.6375], ["O", 0.0359, 0.0552, 0.9596], ["La", 0.2216, 0.3202, 0.6702], ["O", 0.5028, 0.9418, 0.9628], ["O", 0.3246, 0.428, 0.886], ["La", 0.3565, 0.8707, 0.7407], ["O", 0.4133, 0.3702, 0.6974], ["La", 0.5244, 0.0677, 0.864], ["O", 0.1575, 0.2789, 0.7305], ["O", 0.4964, 0.6929, 0.93], ["La", 0.5435, 0.7757, 0.8082], ["Zr", 0.0484, 0.4148, 0.7213], ["O", 0.7373, 0.9898, 0.6874], ["O", 0.961, 0.4902, 0.89], ["O", 0.793, 0.8235, 0.9094], ["O", 0.6846, 0.8428, 0.8504], ["O", 0.9567, 0.121, 0.6274], ["La", 0.0089, 0.8659, 0.9364], ["O", 0.1906, 0.8357, 0.9584], ["O", 0.6178, 0.3331, 0.836], ["O", 0.8553, 0.0562, 0.7912], ["O", 0.4541, 0.4877, 0.6381], ["O", 0.712, 0.7049, 0.694], ["La", 0.4716, 0.0978, 0.9355], ["O", 0.5795, 0.0688, 0.7334], ["La", 0.7726, 0.2036, 0.6672], ["La", 0.8125, 0.4313, 0.9315], ["O", 0.2416, 0.6308, 0.9024], ["O", 0.1966, 0.3976, 0.9598], ["O", 0.307, 0.8265, 0.6896], ["O", 0.2855, 0.9542, 0.8469], ["O", 0.2828, 0.205, 0.839], ["La", 0.2783, 0.676, 0.9474], ["O", 0.8953, 0.2486, 0.7441], ["O", 0.2441, 0.525, 0.6979], ["O", 0.8255, 0.1811, 0.9584], ["O", 0.6977, 0.1177, 0.8324], ["O", 0.0835, 0.1286, 0.8941], ["La", 0.9333, 0.8852, 0.7894], ["O", 0.6293, 0.2568, 0.898], ["O", 0.9318, 0.4364, 0.6358], ["O", 0.6481, 0.3058, 0.6817], ["La", 0.8656, 0.8967, 0.6652], ["La", 0.6921, 0.1648, 0.7835], ["La", 0.0717, 0.3597, 0.8986], ["O", 0.5036, 0.4825, 0.9615], ["La", 0.5282, 0.2552, 0.7261], ["O", 0.9391, 0.9136, 0.7345], ["La", 0.7282, 0.9943, 0.9293], ["La", 0.5082, 0.3644, 0.8754], ["O", 0.4937, 0.7657, 0.7259], ["La", 0.1552, 0.7137, 0.8664], ["La", 0.0511, 0.2696, 0.7801]]}, "definitions": "The barrier for holes is the channel's valence edge less the insulator's, and that for electrons is the insulator's conduction edge less the channel's. By our own rule, the glass's valence edge passes over one filled level for every 20 anions, which in oxides usually puts it 0.2 to 0.7 eV under the highest, and with nitrogen can put it further. Its conduction edge passes over up to as many empty levels that are spread over fewer than ten atoms.", "run_times": ["r²SCAN and HSE06 on the channel's crystal (4 atoms): 11 s on 16 vCPUs (Intel Xeon).", "melt, quench and vibrations of the glass with PET-MAD, 6 runs (92 atoms): 1,346 to 2,226 s each on 4 vCPUs (AMD EPYC).", "r²SCAN relaxation of the glass in the DFT code, 6 runs (92 atoms): 296 to 988 s each on 16 vCPUs (AMD EPYC, Intel Xeon).", "levels of the glass in the DFT code, once with HSE06 and twice with dielectric-dependent PBE0, 6 runs (92 atoms): 270 to 587 s each on 16 vCPUs (AMD EPYC, Intel Xeon).", "melt and quench of the insulator on the channel with PET-MAD, 10 runs (274 atoms): 1,052 to 1,967 s each on 16 vCPUs (AMD EPYC).", "r²SCAN relaxation of the stack in the DFT code, 10 runs (364 atoms): 692 to 1,546 s each on 16 vCPUs (AMD EPYC, Intel Xeon)."]}